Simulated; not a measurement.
{"formula": "BaZnIn", "space_group": "C2/m", "property": "relaxed structure and formation energy", "method": {"name": "r²SCAN", "program": "dft", "known_error": "On alloys and other crystals with few anions or none in our tests, it missed measured formation enthalpies by 0.05 eV per atom and volumes by 1.5% on average. Its competing phases and elements may have used any of our builds. Put on one zero, their energies agreed within 0.13 meV per atom in nine of ten, but about one magnetic run in fifty ended in another state."}, "notes": ["The hull is built from a list of measured and predicted phases of these elements, in the same method. Most of those were relaxed by a learned potential and then loosely by DFT, which in a few left the potential's cell as it was.", "The states at the Fermi level are averaged over about 0.1 eV.", "The formation energy is relative to bcc Ba, hcp Zn and tetragonal In.", "Our list of phases has no other structure of this formula, so none was compared."], "structure": {"cell": {"a": 11.663, "b": 5.036, "c": 8.407, "beta": 134.07}, "sites": [["Ba", "4i", 0.0527, 0, 0.3077], ["Zn", "4i", 0.3417, 0, 0.2764], ["In", "4i", 0.3322, 0, 0.9032]], "relaxed_in": "r²SCAN", "before_relaxation": {"source": "a calculated one from the Alexandria database", "space_group": "C2/m", "cell": {"a": 11.766, "b": 5.077, "c": 8.433, "beta": 133.82}, "sites": [["Ba", "4i", 0.0523, 0, 0.3067], ["Zn", "4i", 0.3429, 0, 0.28], ["In", "4i", 0.3312, 0, 0.9025]]}}, "values": {"formation_energy_eV_per_atom": -0.413, "energy_above_hull_meV_per_atom": 54, "cohesive_energy_eV_per_atom": 2.38, "band_gap_eV": 0.0, "states_at_fermi_level_per_eV_per_atom": 0.79, "unenhanced_sommerfeld_coefficient_mJ_per_K2_per_mol_of_atoms": 1.86, "density_g_per_cm3": 5.95, "volume_Å3_per_atom": 29.56, "magnetic_order": "none", "dimensions_of_bonding": 3, "is_polar": false, "nearest_neighbours_Å": {"Zn–In": 2.91, "Zn–Zn": 2.91, "Ba–Zn": 3.4}, "neighbours": {"Ba": "6 Zn at 3.40 to 3.75 Å, 6 In at 3.50 to 3.82 Å and 3 Ba (2 at 4.16 and 1 at 4.18 Å)", "Zn": "1 Zn at 2.91 Å, 3 In (2 at 2.91 and 1 at 3.06 Å) and 6 Ba at 3.40 to 3.75 Å", "In": "3 Zn (2 at 2.91 and 1 at 3.06 Å), 1 In at 3.02 Å and 6 Ba at 3.50 to 3.82 Å"}, "lowest_mixture_of_other_formulas": [{"formula": "BaIn", "space_group": "Cmcm", "share_of_atoms": 0.4, "formation_energy_eV_per_atom": -0.579, "structure_is_from": "the Materials Project"}, {"formula": "BaZn5", "space_group": "Cmcm", "share_of_atoms": 0.4, "formation_energy_eV_per_atom": -0.26, "structure_is_from": "the Materials Project"}, {"formula": "BaIn2", "space_group": "Imma", "share_of_atoms": 0.2, "formation_energy_eV_per_atom": -0.655, "structure_is_from": "the Materials Project"}], "energy_above_that_mixture_meV_per_atom": 54}, "notes_on_the_results": {"notes": ["DFT reaches this structure both by itself and after a learned potential has taken the relaxation's first steps. No distortion of lower symmetry was looked for, except any that an order of spins or orbitals brings, so the crystal may be unstable against one.", "No lower state came from starting with parallel spins."]}, "run_times": {"relaxation_and_ground_state": ["The learned potential PET-MAD, first guess at the structure, which DFT may not use (6 atoms): 19 s on 4 vCPUs (AMD EPYC).", "r²SCAN single point, 6 runs (6 atoms): from 5 s (180 k-points, light settings) to 22 s (500 k-points) on 4 vCPUs, summing to 97 s.", "r²SCAN relaxation, 2 runs (6 atoms): 10 s (96 k-points, 3 steps) and 36 s (256 k-points, 8 steps) on 4 vCPUs (AMD EPYC).", "r²SCAN single point with band energies (6 atoms, 256 k-points, bands at 362 k-points): 19 s on 4 vCPUs (AMD EPYC 9R45).", "Together these used 12 vCPU-minutes."]}}